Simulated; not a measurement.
{"series": "The ions of IrHX, in the gas", "what_changes": "the ligand X", "about": "These values are gathered from the members' own records, and the series may have further members that aren't given here. A pair of members is compared in the methods that have both. The methods disagree on it if two put it in opposite orders, each by more than any stated margin, and it's otherwise too close to tell if one is within that margin. Signs are counted likewise. A percentage is null where the mean size is within the margin. Agreement between methods doesn't show that they're right.", "quantities": [{"quantity": "the vertical ionisation energy, in eV", "methods_and_checks": ["Single points in PySCF, in a triple-zeta basis with diffuse functions (quadruple zeta for CCSD(T)), on ωB97X-D3(BJ) structures, with a shared spin–orbit shift and, unless the value is vertical, zero-point energy. A member may never have been made. The check that follows covers only the members that are marked as within it. On 24 measured vertical ionisation energies of transition metals' compounds (d⁰ and d¹⁰ halides and oxides, metallocenes and two carbonyls), ωB97M-V is off by a mean of 0.22 eV (2.3%), which passes the limit of 5% that was set beforehand, as do its trends."], "members": [{"member": "IrH2 (X = H)", "ωB97M-V": 8.82, "PBE0-D3(BJ)": 8.82, "r²SCAN-D4": 8.84, "B2GP-PLYP-D3(BJ)": 8.87, "CCSD(T)": 8.83}, {"member": "IrHF (X = F)", "note": "The quartet of IrHF lies too close to its doublet to be sure of its spin.", "ωB97M-V": 9.54, "PBE0-D3(BJ)": 9.5, "r²SCAN-D4": 9.44, "B2GP-PLYP-D3(BJ)": 9.57, "CCSD(T)": 9.53}, {"member": "IrHCl (X = Cl)", "ωB97M-V": 9.17, "PBE0-D3(BJ)": 9.08, "r²SCAN-D4": 9.01, "B2GP-PLYP-D3(BJ)": 9.19, "CCSD(T)": 9.13}], "agreement": {"margin": 0.05, "all methods": {"on_each_member's_sign": {"agree": 3, "disagree": 0}, "on_each_pair's_order": {"agree": 3, "disagree": 0}}, "PBE0-D3(BJ) against ωB97M-V": {"on_each_member's_sign": {"agree": 3, "disagree": 0}, "on_each_pair's_order": {"agree": 3, "disagree": 0}, "mean_difference": -0.0433, "mean_absolute_difference_as_percent_of_the_mean_size": 0.5, "mean_absolute_difference_in_changes_between_members_as_percent_of_their_mean_size": 12.5}, "r²SCAN-D4 against ωB97M-V": {"on_each_member's_sign": {"agree": 3, "disagree": 0}, "on_each_pair's_order": {"agree": 3, "disagree": 0}, "mean_difference": -0.08, "mean_absolute_difference_as_percent_of_the_mean_size": 1.0, "mean_absolute_difference_in_changes_between_members_as_percent_of_their_mean_size": 25.0}, "B2GP-PLYP-D3(BJ) against ωB97M-V": {"on_each_member's_sign": {"agree": 3, "disagree": 0}, "on_each_pair's_order": {"agree": 3, "disagree": 0}, "mean_difference": 0.0333, "mean_absolute_difference_as_percent_of_the_mean_size": 0.4, "mean_absolute_difference_in_changes_between_members_as_percent_of_their_mean_size": 4.2}, "CCSD(T) against ωB97M-V": {"on_each_member's_sign": {"agree": 3, "disagree": 0}, "on_each_pair's_order": {"agree": 3, "disagree": 0}, "mean_difference": -0.0133, "mean_absolute_difference_as_percent_of_the_mean_size": 0.2, "mean_absolute_difference_in_changes_between_members_as_percent_of_their_mean_size": 6.9}}}, {"quantity": "the adiabatic ionisation energy, in eV", "methods_and_checks": ["Single points in PySCF, in a triple-zeta basis with diffuse functions (quadruple zeta for CCSD(T)), on ωB97X-D3(BJ) structures, with a shared spin–orbit shift and, unless the value is vertical, zero-point energy. A member may never have been made. Each ion has the lowest form that any start reached. Other isomers weren't searched for, and may lie lower. The check that follows covers only the members that are marked as within it. On 23 measured adiabatic ionisation energies of transition metals' compounds (small oxides, carbonyls, Cp compounds and three monofluorides), ωB97M-V is off by a mean of 0.22 eV (2.9%), which passes the limit of 5% that was set beforehand, as do its trends."], "members": [{"member": "IrH2 (X = H)", "ωB97M-V": 8.74, "PBE0-D3(BJ)": 8.77, "r²SCAN-D4": 8.8, "B2GP-PLYP-D3(BJ)": 8.8, "CCSD(T)": 8.78}, {"member": "IrHF (X = F)", "note": "The quartet of IrHF lies too close to its doublet to be sure of its spin.", "ωB97M-V": 9.39, "PBE0-D3(BJ)": 9.34, "r²SCAN-D4": 9.3, "B2GP-PLYP-D3(BJ)": 9.42, "CCSD(T)": 9.4}, {"member": "IrHCl (X = Cl)", "ωB97M-V": 9.06, "PBE0-D3(BJ)": 8.97, "r²SCAN-D4": 8.92, "B2GP-PLYP-D3(BJ)": 9.05, "CCSD(T)": 9.03}], "agreement": {"margin": 0.05, "all methods": {"on_each_member's_sign": {"agree": 3, "disagree": 0}, "on_each_pair's_order": {"agree": 3, "disagree": 0}}, "PBE0-D3(BJ) against ωB97M-V": {"on_each_member's_sign": {"agree": 3, "disagree": 0}, "on_each_pair's_order": {"agree": 3, "disagree": 0}, "mean_difference": -0.0367, "mean_absolute_difference_as_percent_of_the_mean_size": 0.6, "mean_absolute_difference_in_changes_between_members_as_percent_of_their_mean_size": 18.5}, "r²SCAN-D4 against ωB97M-V": {"on_each_member's_sign": {"agree": 3, "disagree": 0}, "on_each_pair's_order": {"agree": 3, "disagree": 0}, "mean_difference": -0.0567, "mean_absolute_difference_as_percent_of_the_mean_size": 1.1, "mean_absolute_difference_in_changes_between_members_as_percent_of_their_mean_size": 30.8}, "B2GP-PLYP-D3(BJ) against ωB97M-V": {"on_each_member's_sign": {"agree": 3, "disagree": 0}, "on_each_pair's_order": {"agree": 3, "disagree": 0}, "mean_difference": 0.0267, "mean_absolute_difference_as_percent_of_the_mean_size": 0.4, "mean_absolute_difference_in_changes_between_members_as_percent_of_their_mean_size": 10.8}, "CCSD(T) against ωB97M-V": {"on_each_member's_sign": {"agree": 3, "disagree": 0}, "on_each_pair's_order": {"agree": 3, "disagree": 0}, "mean_difference": 0.00667, "mean_absolute_difference_as_percent_of_the_mean_size": 0.3, "mean_absolute_difference_in_changes_between_members_as_percent_of_their_mean_size": 10.8}}}, {"quantity": "the adiabatic electron affinity, in eV", "methods_and_checks": ["Single points in PySCF, in a triple-zeta basis with diffuse functions (quadruple zeta for CCSD(T)), on ωB97X-D3(BJ) structures, with a shared spin–orbit shift and, unless the value is vertical, zero-point energy. A member may never have been made. Each ion has the lowest form that any start reached. Other isomers weren't searched for, and may lie lower. The check that follows covers only the members that are marked as within it. On 36 measured adiabatic electron affinities of transition metals' compounds (mostly oxides and carbonyls, with only two halides), ωB97M-V is off by a mean of 0.20 eV (9.8%), which passes the limit of 12% that was set beforehand, as do its trends."], "members": [{"member": "IrH2 (X = H)", "note": "The methods disagree on the spin of IrH2⁻: the triplet is lower in ωB97M-V, by up to 0.03 eV. The relaxed IrH2⁻ is taken as the singlet in every method.", "ωB97M-V": 0.74, "PBE0-D3(BJ)": 0.82, "r²SCAN-D4": 0.91, "B2GP-PLYP-D3(BJ)": 1.02, "CCSD(T)": 1.07}, {"member": "IrHF (X = F)", "note": "The quartet of IrHF lies too close to its doublet to be sure of its spin.", "ωB97M-V": 2.57, "PBE0-D3(BJ)": 2.51, "r²SCAN-D4": 2.59, "B2GP-PLYP-D3(BJ)": 2.63, "CCSD(T)": 2.64}, {"member": "IrHCl (X = Cl)", "ωB97M-V": 2.72, "PBE0-D3(BJ)": 2.6, "r²SCAN-D4": 2.68, "B2GP-PLYP-D3(BJ)": 2.7, "CCSD(T)": 2.72}], "agreement": {"margin": 0.05, "all methods": {"on_each_member's_sign": {"agree": 3, "disagree": 0}, "on_each_pair's_order": {"agree": 3, "disagree": 0}}, "PBE0-D3(BJ) against ωB97M-V": {"on_each_member's_sign": {"agree": 3, "disagree": 0}, "on_each_pair's_order": {"agree": 3, "disagree": 0}, "mean_difference": -0.0333, "mean_absolute_difference_as_percent_of_the_mean_size": 4.3, "mean_absolute_difference_in_changes_between_members_as_percent_of_their_mean_size": 10.1}, "r²SCAN-D4 against ωB97M-V": {"on_each_member's_sign": {"agree": 3, "disagree": 0}, "on_each_pair's_order": {"agree": 3, "disagree": 0}, "mean_difference": 0.05, "mean_absolute_difference_as_percent_of_the_mean_size": 3.8, "mean_absolute_difference_in_changes_between_members_as_percent_of_their_mean_size": 10.6}, "B2GP-PLYP-D3(BJ) against ωB97M-V": {"on_each_member's_sign": {"agree": 3, "disagree": 0}, "on_each_pair's_order": {"agree": 3, "disagree": 0}, "mean_difference": 0.107, "mean_absolute_difference_as_percent_of_the_mean_size": 6.0, "mean_absolute_difference_in_changes_between_members_as_percent_of_their_mean_size": 15.2}, "CCSD(T) against ωB97M-V": {"on_each_member's_sign": {"agree": 3, "disagree": 0}, "on_each_pair's_order": {"agree": 3, "disagree": 0}, "mean_difference": 0.133, "mean_absolute_difference_as_percent_of_the_mean_size": 6.6, "mean_absolute_difference_in_changes_between_members_as_percent_of_their_mean_size": 16.7}}}, {"quantity": "the peak of the total cross section for ionisation by electrons, in Å²", "methods_and_checks": ["The binary-encounter-Bethe (BEB) model, on PySCF's Hartree–Fock orbitals with its threshold moved to DFT's ionisation energy, or on G₀W₀'s levels from ωB97X-D3(BJ). Both have core potentials beyond Ne. On 1 measured peak cross section of a transition metal's compound, BEB on Hartree–Fock's levels is off by 0.30 Å² (2.0%), but that is too few to judge."], "members": [{"member": "IrH2 (X = H)", "BEB on Hartree–Fock's levels": 7.87, "BEB on G₀W₀'s levels": 8.93}, {"member": "IrHF (X = F)", "note": "The quartet of IrHF lies too close to its doublet to be sure of its spin.", "BEB on Hartree–Fock's levels": 7.36, "BEB on G₀W₀'s levels": 8.6}, {"member": "IrHCl (X = Cl)", "BEB on Hartree–Fock's levels": 9.84, "BEB on G₀W₀'s levels": 11.4}], "agreement": {"BEB on G₀W₀'s levels against BEB on Hartree–Fock's levels": {"on_each_member's_sign": {"agree": 3, "disagree": 0}, "on_each_pair's_order": {"agree": 3, "disagree": 0}, "mean_difference": 1.29, "mean_absolute_difference_as_percent_of_the_mean_size": 15.4, "mean_absolute_difference_in_changes_between_members_as_percent_of_their_mean_size": 20.2}}}, {"quantity": "the mean static electronic polarisability, in Å³", "methods_and_checks": ["ωB97M-V without its VV10 term, in PySCF, with all electrons in x2c-TZVPPall and diffuse functions. The polarisability is the electronic part alone, from the dipole in small static fields. The check that follows covers only the members that are marked as within it. On 16 measured polarisabilities (of hydrides, halides, three metallocenes and OsO4), ωB97M-V is off by a mean of 0.31 Å³ (3.6%), which passes the limit of 6% that was set beforehand, as do its trends."], "members": [{"member": "IrH2 (X = H)", "ωB97M-V": 5.78}, {"member": "IrHF (X = F)", "note": "The quartet of IrHF lies too close to its doublet to be sure of its spin.", "ωB97M-V": 5.71}, {"member": "IrHCl (X = Cl)", "note": "It has no value, since the dipole didn't change linearly with the field."}]}]}